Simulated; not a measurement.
{"step": "BHOC(CF3)(CHC(CF3)(O))* → BOC(CF3)(CHC(CF3)(O))* + H*", "face": "Cu(111)", "about": "Part of a network of reactions for the thermal atomic layer deposition of Cu on itself. The slab was cut from the crystal at rev-vdW-DF2's lattice (a = 3.608 Å), and is 6.2 Å thick, with its lowest 50% of atoms held. In rev-vdW-DF2's tests of this slab with Cl, CO and an adatom, a finer k-mesh than the energies' moved an energy of adsorption by up to 0.02 eV (1.4%), a wider cell (where the site was the same) by 0.03 eV (2.2%), and more held layers by 0.04 eV (3.0%), where the percentages are of those energies' mean size.", "method": "Plane-wave PAW DFT in our DFT code. rev-vdW-DF2 made the structures and vibrations, from starts that learned potentials proposed, and r²SCAN+rVV10, optB88-vdW and RPBE are single points on those structures. optB88-vdW is close kin to rev-vdW-DF2, so their agreement shows little, and RPBE has no dispersion, so it binds large fragments too weakly. A star marks what is adsorbed. Each fragment is alone in its cell on a clean face, where a film that grows is crowded and rough. Energies are electronic, with no zero-point energy unless they say so. The slab is Cu100, with its lowest 50 atoms held, in a cell of 1.41 nm² by 25 Å, with a dipole correction. Its k-mesh is 2×2 shifted for structures and 3×3 shifted for energies, which are extrapolated from a Gaussian smearing of 0.2 eV. Each energy had a search for lower electronic states. rev-vdW-DF2's also tested for a magnet, and the other methods have spin only where it found one. Wavenumbers are with the slab held still, so by the reduced mass the stretch of a bond to one of its atoms is too low, by up to about half where that atom is much the lighter. Reactants and products are each at their lowest found, and apart, from runs that aren't among those timed here. Atoms count as bonded within 1.22 times the sum of their covalent radii plus 0.1 Å, and hollows of different stacking aren't told apart.", "search": "The learned potential PET-MAD began 18 scans and 40 guesses with the bonds half made, and refined the lowest, which it also tried at 24 other places. Another learned potential climbed from 32 copies of the lowest tops. DFT tried 3 of the lowest paths, and a lower one may exist. Moves between sites and conformers are taken to be faster than the step. One calculator jumped between all these structures, which is the likely cause of any warning on its trajectory's energy.", "known_errors": ["Against 15 barriers of small molecules on Ru, Rh, Ir and NiAl, derived from measurements (three are those of functionals that match molecular beams, one of them RPBE), the mean absolute error was 0.41 eV (46% of the mean size) in rev-vdW-DF2, 0.50 (55%) in r²SCAN+rVV10, 0.35 (39%) in optB88-vdW and 0.16 (18%) in RPBE. On average rev-vdW-DF2 put the 7 from the gas 0.56 eV (77%) too low, the 5 splittings on the surface 0.29 eV (31%) too low and the 3 recombinations 0.28 eV (22%) too high. In rev-vdW-DF2, 29 differences between them of over 0.2 eV (0.87 on average) were 58% off, and 86% had the right sign. So rev-vdW-DF2 missed our pass mark (0.2 eV and 25%, with differences under 50% off and 85% right in sign). RPBE met it. Trends between faces are barely tested. No measured case had a halogen, a precursor or a large ligand, or was on Mo or a silicide.", "A random 162 steps were searched again on PET-MAD alone, about three times as hard and from another seed. In rev-vdW-DF2 its top was over 0.1 eV lower (about 14% of a typical barrier) in 24, and that much higher in 11. Only 10 of the lower ones were converged saddles that lead to the products, and those were at most 0.5 eV lower.", "As a test of the program alone, VASP made r²SCAN+rVV10 single points on the same structures for 1099 steps of smaller fragments without spin. Its barriers differed from our DFT code's by a mean 0.004 eV (0.6% of their mean size), and by at most 0.03."], "outcome": "The top is a saddle that was converged on DFT's forces, with a negative curvature along its mode. DFT relaxations from its two sides gave the structures before and after it. Those could stop at 0.05 eV/Å, so either may be a shelf and no true minimum.", "top_above_the_reactants_eV": {"rev-vdW-DF2": 0.54, "r²SCAN+rVV10": 0.79, "optB88-vdW": 0.57, "RPBE": -0.28, "range": "1.07 eV, 196% of their mean size (0.25 eV without RPBE)"}, "reaction_energy_eV": {"rev-vdW-DF2": 0.1, "r²SCAN+rVV10": 0.33, "optB88-vdW": 0.12, "RPBE": -0.78, "range": "1.11 eV, 334% of their mean size (0.23 eV without RPBE)", "signs": "differ, but only by RPBE's"}, "rates": {"about": "By transition-state theory, at kT/h over the highest in free energy of the top and the two sides, with no tunnelling, diffusion or count of equivalent paths. Where two fragments meet, a constant is per site, and is to be multiplied by both coverages. The adsorbate's atoms vibrate harmonically on a rigid slab, with imaginary modes and those under 50 cm⁻¹ raised to that, which understates the entropy of what is loosely bound.", "°C": [200, 300, 400], "forward": {"rev-vdW-DF2_zero_point_change_to_the_top_eV": -0.07, "rev-vdW-DF2_prefactor_over_the_top_at_300_°C_per_s": "9.4e+13", "log10_rate_constant_per_s": {"rev-vdW-DF2": [8.9, 9.9, 10.5], "r²SCAN+rVV10": [6.2, 7.6, 8.6], "optB88-vdW": [8.6, 9.6, 10.3], "RPBE": [13.0, 13.1, 13.1], "range": [6.8, 5.5, 4.5], "range_without_RPBE": [2.7, 2.3, 1.9]}}, "backward": {"rev-vdW-DF2_zero_point_change_to_the_top_eV": -0.05, "rev-vdW-DF2_prefactor_over_the_top_at_300_°C_per_s": "1.8e+13", "log10_rate_constant_per_s": {"rev-vdW-DF2": [9.0, 9.8, 10.4], "r²SCAN+rVV10": [8.8, 9.6, 10.2], "optB88-vdW": [9.0, 9.8, 10.4], "RPBE": [3.8, 5.3, 6.4], "range": [5.2, 4.5, 4.0], "range_without_RPBE": [0.2, 0.2, 0.2]}}}, "in_rev-vdW-DF2": {"apart": {"BHOC(CF3)(CHC(CF3)(O))*": "B to 3 Cu; C to 1 Cu (×2); O to 2 Cu", "BOC(CF3)(CHC(CF3)(O))*": "B to 3 Cu; O to 1 Cu", "H*": "H to 3 Cu"}, "along_the_path": {"before": {"eV_against_the_top_on_the_structures_mesh": -0.39, "parting_B1–H2_Å": 1.28, "bonded": "B to 3 Cu; H to 1 Cu"}, "top": {"eV_against_the_top_on_the_structures_mesh": 0.0, "parting_B1–H2_Å": 1.79, "bonded": "B to 3 Cu; H to 1 Cu"}, "after": {"eV_against_the_top_on_the_structures_mesh": -0.28, "parting_B1–H2_Å": 2.79, "bonded": "B to 3 Cu; H to 3 Cu; O to 1 Cu"}}, "at_the_top": {"bonds_to_the_slab_Å": {"B1–Cu(s)": [2.0, 2.01, 2.18], "H2–Cu(s)": [1.62]}, "own_bonds_Å": {"B1–O3": 1.37, "O3–C4": 1.34, "C4–C5": 1.36, "C5–C7": 1.44, "C7–O8": 1.24, "C7–C9": 1.55, "C9–F10": 1.34, "C9–F11": 1.36, "C9–F12": 1.36, "C4–C13": 1.52, "C13–F14": 1.35, "C13–F15": 1.35, "C13–F16": 1.35}, "bader_charge_e": -0.45, "bader_charges_e": {"B1": 0.8, "O3": -1.35, "C4": 0.6, "C5": 0.01, "C7": 0.92, "O8": -1.09, "C9": 1.74, "F10": -0.64, "F11": -0.63, "F12": -0.62, "C13": 1.78, "F14": -0.62, "F15": -0.61, "F16": -0.63}, "work_function_eV": {"clean": 5.04, "with_it": 4.93}, "d_band_centre_of_the_bonded_atoms_when_clean_eV": -2.45, "largest_move_of_a_slab_atom_Å": 0.13, "wavenumbers_cm-1": "651i 21 24 30 35 36 48 61 81 111 127 181 215 221 254 265 292 311 325 402 410 430 479 500 542 556 569 628 659 708 710 781 845 863 1023 1059 1071 1079 1122 1130 1166 1210 1246 1361 1395 1495 1606 3118", "structure_Å": "B1 0.00 0.00 1.40; H2 1.77 0.17 1.19; O3 -0.08 -0.04 2.77; C4 -0.89 -0.72 3.60; C5 -0.96 -2.07 3.76; H6 -1.67 -2.42 4.51; C7 -0.14 -3.07 3.12; O8 0.74 -2.88 2.27; C9 -0.43 -4.52 3.60; F10 0.40 -5.40 3.03; F11 -1.71 -4.88 3.30; F12 -0.29 -4.60 4.94; C13 -1.72 0.23 4.44; F14 -2.50 1.00 3.63; F15 -0.93 1.06 5.15; F16 -2.53 -0.42 5.29; Cu(s) -0.38 -1.33 -0.06; Cu(s) -1.51 0.90 0.10; Cu(s) 1.03 1.02 0.03"}}, "notes": ["Whatever has over nine atoms other than H is in a wider cell than the rest. Each energy is taken against its own cell's clean slab.", "In RPBE the top lies below the reactants or the products, so the barrier is only the rise to the higher of those."], "run_times": ["a search for a fragment's poses with the learned potential PET-MAD (116 atoms): 927 s on 16 vCPUs (Intel Xeon).", "a search for a step's saddles with the learned potential PET-MAD (116 atoms): 2,519 s on 16 vCPUs (AMD EPYC).", "rev-vdW-DF2 search for a saddle and its ends in our DFT code, with the learned potential PET-MAD choosing the steps, 2 runs (116 atoms): 1,515 to 5,637 s each on 16 vCPUs (AMD EPYC, Intel Xeon).", "rev-vdW-DF2 relaxation of a slab in our DFT code (100 atoms): 52 s on 16 vCPUs (AMD EPYC).", "rev-vdW-DF2 single point on a slab in our DFT code, with a search for lower electronic states, 3 runs (100 to 116 atoms): 39 to 1,434 s each on 16 vCPUs (AMD EPYC, Intel Xeon).", "r²SCAN+rVV10 single point on a slab in our DFT code, with a search for lower electronic states, 2 runs (100 to 116 atoms): 264 to 959 s each on 16 vCPUs (AMD EPYC, Intel Xeon).", "optB88-vdW single point on a slab in our DFT code, with a search for lower electronic states, 2 runs (100 to 116 atoms): 113 to 194 s each on 16 vCPUs (AMD EPYC, Intel Xeon).", "RPBE single point on a slab in our DFT code, with a search for lower electronic states, 2 runs (100 to 116 atoms): 117 to 118 s each on 16 vCPUs (AMD EPYC, Intel Xeon).", "searches for saddles and their ends with a learned potential, and not DFT (116 atoms): 26 s on one shared H100.", "rev-vdW-DF2 force constants of an adsorbate by finite differences in our DFT code, 3 runs (116 atoms): 1,319 to 1,420 s each on 16 vCPUs (AMD EPYC)."]}